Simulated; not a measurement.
{"formula": "K4Fe3F12", "space_group": "C2/m", "property": "band gap and magnetic moments under pressure", "method": {"name": "r²SCAN+U (U = 2.5 eV on Fe), from cells of slightly less and more volume with the shape and atoms relaxed, at 0 K", "program": "dft", "known_error": "In our tests of r²SCAN on nine mostly stiff crystals without moments, the gap's dE/d ln V was on average 1.0 eV from the measured one and its dE/dP 7 meV per GPa, though a soft crystal's error per GPa can be many times that, and those tests say nothing of a magnet's slopes."}, "notes": ["The remaining notes are on the crystal's structure and ground state.", "In our tests on five chlorides and bromides, the gap in r²SCAN with a U was up to 1.5 eV too narrow. We have tested no fluoride, whose gap may be several eV too narrow.", "r²SCAN+U can choose the wrong magnetic order, or give one to a crystal that really has none.", "With a U, an order of the d orbitals can distort a crystal far more than it really does."], "caution": "Some of these results are doubtful; see the notes after them.", "structure": {"cell": {"a": 9.963, "b": 5.758, "c": 9.838, "beta": 109.31}, "sites": [["K", "4i", 0.1392, 0, 0.4152], ["K", "4i", 0.2854, 0, 0.8628], ["Fe", "2a", 0, 0, 0], ["Fe", "4i", 0.42, 0, 0.2568], ["F", "4i", 0.2177, 0, 0.1217], ["F", "4i", 0.3838, 0, 0.6419], ["F", "8j", 0.0438, 0.2611, 0.8792], ["F", "8j", 0.1274, 0.2553, 0.6415]], "relaxed_in": "r²SCAN+U (U = 2.5 eV on Fe)", "starting_structure": "a measured one from the Crystallography Open Database"}, "values": {"gap_slope_with_pressure_meV_per_GPa": -14.7, "gap_slope_with_log_volume_eV": 0.7, "least_direct_gap_slope_with_log_volume_eV": 0.3, "log_moment_slope_with_log_volume": 0.03, "hydrostatic_bulk_modulus_GPa": 47.4}, "ground_state": {"method": "r²SCAN+U", "program": "dft", "energy_above_hull_meV_per_atom": 0, "band_gap_eV": 1.49, "magnetic_order": "ferrimagnetic", "kind_of_order_is_decided_in_this_method": false}, "notes_on_the_results": {"notes": ["With 2% less and more volume (steps of 0.02 in ln V), and the shape and atoms relaxed, in the same magnetic order, the pressure changes by +1.00 and −0.90 GPa, which is a bulk modulus of 47.4 GPa. Each 1% of volume changes a by 0.26%, b by 0.25% and c by 0.47%, and the angles too.", "The r²SCAN+U gap changes by −12 meV when squeezed and by +16 meV when stretched, so dE/d ln V is 0.70 eV and dE/dP is −14.7 meV per GPa.", "The least direct gap changes by −6 meV when squeezed and by +6 meV when stretched, so its dE/d ln V is 0.30 eV and its dE/dP is −6.3 meV per GPa.", "The integral of the spin density's size, which is 0.72 μB per atom, changes by −0.06% when squeezed and by +0.06% when stretched, so d ln m/d ln V is 0.03. The net moment doesn't change.", "Its elastic constants didn't settle whether the structure is mechanically stable, and these results are for it with its symmetry kept.", "A slope of under 1 eV in the volume is within the method's error, so even its sign is unsure.", "The remaining notes are on the crystal's structure and ground state.", "The crystal's structure is within 0.1 Å of space group R-3m.", "The crystal's relaxation began in space group R-3m with 19 atoms in the primitive cell, and didn't keep that symmetry.", "The magnetic order is undecided, since the lowest states are too close to rank with confidence."]}, "run_times": {"this_property": ["r²SCAN+U relaxation in a fixed cell, 7 runs (19 atoms, 192 k-points, spin-polarised): from 22 s (1 step) to 1.9 min (6 steps) on 16 vCPUs (AMD EPYC), summing to 7.7 min.", "r²SCAN+U single point with band energies, 3 runs (19 atoms, 192 k-points, spin-polarised): from 22 s (bands at 61 k-points) to 29 s (bands at 42 k-points) on 16 vCPUs (AMD EPYC), summing to 73 s.", "Together these used 2.4 vCPU-hours."]}}